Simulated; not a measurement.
{"formula": "AgMnAtO6", "space_group": "P312", "property": "relaxed structure and formation energy", "method": {"name": "r²SCAN", "program": "our DFT code", "known_error": "On oxides and halides in our tests, it missed measured formation enthalpies by 0.07 eV per atom and volumes by 1% on average."}, "notes": ["DFT took every step of the relaxation. No distortion of lower symmetry was looked for, except any that an order of spins or orbitals brings, so the crystal may be unstable against one.", "The values with spin–orbit coupling rest on a further run, with no atom moved and the spins started along c. All the others leave it out. In our tests on six compounds, our DFT code and VASP differed by 0.01 eV per atom on average in the coupling's effect on the formation energy.", "The hull is built from a list of measured and predicted phases of these elements, in the same method. Most of those were relaxed by a learned potential and then loosely by DFT, which in a few left the potential's cell as it was.", "The states at the Fermi level are averaged over about 0.1 eV.", "Our list of phases has no other structure of this formula, so none was compared.", "Nearly all the compounds of At from which the hull is built are copies of like elements' compounds, so a missing competing phase is likelier than usual.", "Spin–orbit coupling, left out unless a result names it, is strong in At. In our r²SCAN tests it raised four astatides' formation energies by 0.2 eV per At atom, lowered KAtF₄'s by as much, and narrowed the astatides' gaps by up to 0.9 eV.", "Astatine has no stable isotope, so this crystal is radioactive.", "Without a U, r²SCAN can turn an insulating oxide or halide with moments into a metal.", "r²SCAN can give a metal moments that are too large, or that the real one lacks, and can choose the wrong order."], "caution": "Some of these results are doubtful; see the notes after them.", "structure": {"cell": {"a": 5.196, "c": 4.931}, "sites": [["Ag", "1a", 0, 0, 0], ["Mn", "1d", "1/3", "2/3", 0.5], ["At", "1f", "2/3", "1/3", 0.5], ["O", "6l", 0.3586, -0.0203, 0.7199]], "relaxed_in": "r²SCAN", "before_relaxation": {"source": "a guess, made by putting other elements into another crystal's structure, with its cell estimated from like compounds, by learned potentials and a fit to DFT's volumes", "space_group": "P312", "cell": {"a": 5.256, "c": 4.809}, "sites": [["Ag", "1a", 0, 0, 0], ["Mn", "1d", "1/3", "2/3", 0.5], ["At", "1f", "2/3", "1/3", 0.5], ["O", "6l", 0.3755, 0.0016, 0.7048]]}}, "values": {"formation_energy_eV_per_atom": -0.725, "energy_above_hull_meV_per_atom": 140, "band_gap_eV": 0.0, "states_at_fermi_level_per_eV_per_atom": 0.17, "unenhanced_sommerfeld_coefficient_mJ_per_K2_per_mol_of_atoms": 0.4, "density_g_per_cm3": 6.75, "volume_Å3_per_atom": 12.81, "magnetic_order": "ferromagnetic", "kind_of_order_is_decided_in_this_method": false, "net_moment_μB_per_formula_unit": 2.93, "formation_energy_with_spin_orbit_eV_per_atom": -0.648, "band_gap_with_spin_orbit_eV": 0.0, "states_at_fermi_level_with_spin_orbit_per_eV_per_atom": 0.17, "dimensions_of_bonding": 3, "is_polar": false, "nearest_neighbours_Å": {"Mn–O": 1.9, "At–O": 2.04, "Ag–O": 2.36}, "neighbours": {"Ag": "6 O at 2.36 Å [AgO₆ octahedron, angles 88 to 94°]", "Mn": "6 O at 1.90 Å [MnO₆ octahedron, angles 85 to 94°]", "At": "6 O at 2.04 Å", "O": "1 Mn at 1.90 Å, 1 At at 2.04 Å (Mn–O–At 99°) and 1 Ag at 2.36 Å"}, "shortest_distances_of_other_pairs_Å": {"Ag–Mn": 3.88}, "lowest_mixture_of_other_formulas": [{"formula": "AgAtO3", "space_group": "Pbca", "share_of_atoms": 0.556, "formation_energy_eV_per_atom": -0.345, "structure_is_by_analogy": true}, {"formula": "MnO2", "space_group": "P4_2/mnm", "share_of_atoms": 0.333, "formation_energy_eV_per_atom": -2.008, "structure_is_from": "the Materials Project"}, {"formula": "O2", "space_group": "C2/m", "share_of_atoms": 0.111, "formation_energy_eV_per_atom": -0.028, "structure_is_from": "the Materials Project"}], "energy_above_that_mixture_meV_per_atom": 140}, "notes_on_the_results": {"notes": ["Through its 6 O, Ag shares corners with 6 Mn and 6 At. Through its 6 O, Mn shares edges with 3 At, and corners with 6 Ag. Through its 6 O, At shares edges with 3 Mn, and corners with 6 Ag.", "The formation energy is relative to fcc Ag, antiferromagnetic δ-Mn (lower in r²SCAN than its usual form), solid At₂ (a calculated form, as the solid has never been made) and O₂ molecules.", "The relaxed crystal is itself among the listed phases, one built by analogy with a form of AgMnIO₆.", "The magnetic order is undecided, since the lowest states are too close to rank with confidence.", "Its electrons could fill whole bands, but these overlap the next by at least 0.89 eV."]}, "run_times": {"relaxation_and_ground_state": ["Our DFT code, r²SCAN single point, 10 runs: from 15 s (9 atoms, 6×6×6 k-mesh, light settings) to 47 s (9 atoms, 6×6×6 k-mesh, spin-polarised, light settings) on 4 vCPUs (Intel Xeon), summing to 6.0 min.", "Our DFT code, r²SCAN single point, 11 runs (spin-polarised): from 13 s (18 atoms, 108 k-points, light settings) to 14 min (36 atoms, 384 k-points) on 16 vCPUs, summing to 24 min.", "Our DFT code, r²SCAN relaxation (9 atoms, 392 k-points, spin-polarised, 12 steps): 2.8 min on 16 vCPUs (Intel Xeon).", "Our DFT code, r²SCAN single point with band energies (9 atoms, 1,536 k-points, bands at 249 k-points, spin-polarised): 1.7 min on 16 vCPUs (Intel Xeon).", "Our DFT code, r²SCAN single point with density of states (9 atoms, 6×6×6 k-mesh, 12×12×12 k-mesh for the density of states, spin-polarised): 44 s on 16 vCPUs (Intel Xeon).", "Our DFT code, r²SCAN+SOC single point with density of states (9 atoms, 6×6×6 k-mesh, 12×12×12 k-mesh for the density of states): 4.0 min on 16 vCPUs (Intel Xeon).", "Together these used 9.3 vCPU-hours."]}}